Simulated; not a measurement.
{"formula": "NaPdO(AsO4)", "space_group": "C2/c", "property": "magnetic ground state among collinear orders", "method": {"name": "r²SCAN", "program": "dft", "known_error": "On oxides and halides that come out as metals without a U in our tests, it told rightly whether a magnet has a net moment or is an antiferromagnet in 25 of 44, and gave moments to 32 of 38 that have no magnetic order. Its competing phases and elements may have used any of our builds. Put on one zero, their energies agreed within 0.13 meV per atom in nine of ten, but about one magnetic run in fifty ended in another state."}, "notes": ["The moments are spins alone, and a site's is that within a sphere whose radius is about 0.4 of its atom's shortest bond.", "A label such as O1 counts that element's sites, in the structure's order.", "The polarisation is averaged over about 0.1 eV, and is negative since it favours the spin of the negative moments.", "Without a U, r²SCAN can turn an insulating oxide or halide with moments into a metal.", "r²SCAN can give a metal moments that are too large, or that the real one lacks, and can choose the wrong order."], "caution": "Some of these results are doubtful; see the notes after them.", "values": {"magnetic_order": "ferromagnetic", "kind_of_order_is_decided_in_this_method": false, "net_moment_μB_per_formula_unit": 0.02, "magnetisation_T": 0.002, "site_moments_μB": {"O1": 0.05}, "spin_polarisation_at_fermi_level_percent": -61, "list_of_orders": [{"order": "parallel spins", "energy_meV_per_magnetic_atom": 0}, {"order": "no moments", "energy_meV_per_magnetic_atom": 0.4}]}, "structure": {"cell": {"a": 6.596, "b": 8.837, "c": 7.142, "beta": 114.97}, "sites": [["Na", "4e", 0, 0.3389, 0.25], ["Pd", "4a", 0, 0, 0], ["As", "4e", 0, 0.6897, 0.25], ["O", "4e", 0, 0.0891, 0.25], ["O", "8f", 0.1199, 0.2052, 0.6249], ["O", "8f", 0.1839, 0.4291, 0.9306]], "relaxed_in": "r²SCAN", "starting_structure": "a calculated one from the Alexandria database"}, "ground_state": {"method": "r²SCAN", "program": "dft", "energy_above_hull_meV_per_atom": 39}, "notes_on_the_results": {"notes": ["By their coarse meshes of k-points, the list's energies can be several meV off.", "The magnetic order is undecided, since the lowest states are too close to rank with confidence. The values are for one of them.", "This is the lowest state found from seven collinear starts. The list's distances and energies, per magnetic atom, are from rougher runs with fewer k-points, on the structure relaxed from parallel spins. With the two compared states relaxed and with the full k-points, the best other state lies 0.2 meV per magnetic atom higher. The atoms that count as magnetic here are 1/5 of the O.", "It isn't a half-metal: the spin of the positive moments has a gap of 0.06 eV, but the Fermi level lies 0.06 eV above it."]}}